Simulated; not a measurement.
{"material": "amorphous SiO₂/largely crystalline HfO₂ with an oxide layer of 50% Al and 50% Ra", "family": "dipole layers between amorphous silica and largely crystalline hafnia", "design": {"dopant": "Ra", "codopant": "Al", "share": 50}, "added_cations_1e14_per_cm2": {"Al": 3.63, "Ra": 3.63}, "method": "Learned potentials made this structure. NEP89 quenched the two films, and PET-MAD relaxed them, and then, with every mass set to 25 u, melted the middle of the stack at 5000 K, held it at 3200 K for 4.5 ps, cooled it to 1400 K in 9 ps and then to 100 K, and relaxed it. r²SCAN at 500 eV (PAW, Γ point, dipole correction) then relaxed it for up to 12 steps, towards 0.12 eV/Å. Atoms tagged 0 stayed where the potentials put them, and those tagged 2 moved as one body. The undoped stacks' and crystalline oxides' values were calculated beforehand in the DFT code, with the same PAW files. A threshold shift is the vacuum step of a blank, which is the same stack with a layer of HfO₂, less this stack's.", "check_against_measurements": "This method missed its check: for six elements, differences between mean shifts were 0.32 V off, where 0.25 was allowed and predicting no change gives 0.44. That supports a large change's direction, and not its size. The other quantities are unchecked. Measured with Al alone, in other stacks: +40 mV for each 10¹⁴/cm² (Suarez-Segovia et al., IEEE Electron Device Letters), and +0.12 V for 0.56 nm of its oxide (Zheng et al., IEEE Transactions on Electron Devices, 2022). No measured shift was compared for Ra.", "limits": "There is no silicon channel, gate metal or fixed charge, and the layer was put at the interface by hand. The potentials have no explicit long-range electrostatics. PET-MAD's energies favour large dipoles more than r²SCAN's do, so it probably exaggerates differences between layers. The slab's free faces can set its gap. The melt's height is fixed by an assumed volume for each oxide, which the added thickness mostly repeats.", "note": "This is one small glass. Its step scatters from glass to glass by 0.6 to 1.2 V, depending on the layer, so only the mean of many is a prediction. A state's shares are as the DFT code divides it among the atoms, and another division would give other shares.", "zero_of_the_shifts": "The blank only adds HfO₂ to HfO₂, which should shift nothing, yet its vacuum step lies 0.26 ± 0.05 V from that of the stack with no layer, for an unknown cause. So the zero of these shifts is unsure by about that much, and those from the blank were mostly more negative than the measured ones.", "threshold_shift_of_all_cells_V": {"mean": -0.494, "standard_error": 0.077, "cells": 127, "mean_from_the_stack_with_no_layer": -0.227}, "r2SCAN": {"vacuum_step_hafnia_less_silica_eV": -1.932, "slab_gap_eV": 4.011, "highest_filled_state_shares": {"Si": 0.0, "O": 0.95, "Hf": 0.04, "Ra": 0.0, "Al": 0.0}, "lowest_empty_state_shares": {"Si": 0.0, "O": 0.39, "Hf": 0.61, "Ra": 0.0, "Al": 0.0}, "threshold_shift_V": 0.327, "largest_force_left_eV_per_angstrom": 0.111, "dopants": {"Al": {"effective_coordination_number": 3.97, "oxygen_bond_angstrom": 1.754, "share_of_its_oxygens_on_Si": 0.64, "share_of_its_oxygens_on_Hf": 0.43}, "Ra": {"effective_coordination_number": 5.51, "oxygen_bond_angstrom": 2.824, "share_of_its_oxygens_on_Si": 0.52, "share_of_its_oxygens_on_Hf": 0.57}}, "Si_O_Si_bridges": 40, "oxygens_on_one_Si": 16, "O_O_bonds": 0}, "structure_from_the_learned_potentials": {"cell_angstrom": [10.5, 10.5, 29.0], "elements": "Si Si O O Si O O Si O Si Si Si O O O O Si Si O O O O Si O O O O O Si O Si O O O O O Si O Si O Si O O O O O O O O O Si O Si Si Si Si O Si O O O O O Si Si O O O O O O Si O Hf O Hf O O O O O O O O O Hf O Hf Hf O O O O O O Hf Hf O Hf Hf O O O O O O Hf Hf O Hf Hf Hf O O Hf O Hf O O Hf O Hf O O Hf Hf O Hf O O O O O O Hf O O O O Hf O Hf O O Ra Al Ra O Al Al O Ra Ra O O O O O O O O Al", "tags": "011000010001101000101101010110100101011010111000000101110001111011010101222121111121211212211212111121122221112122212222222212112221112211221111111111111111111111", "positions_angstrom": [[4.136, 7.156, 6.213], [6.899, 0.157, 12.11], [5.972, 9.333, 11.925], [8.192, 3.64, 8.532], [0.783, 10.255, 5.865], [3.46, 0.611, 8.897], [5.888, 6.121, 8.432], [2.237, 9.178, 12.265], [10.328, 5.417, 7.81], [1.398, 2.364, 6.359], [1.23, 7.497, 5.784], [5.927, 7.752, 11.505], [8.409, 10.303, 11.737], [1.045, 3.868, 5.935], [3.096, 2.58, 10.411], [9.166, 0.664, 8.73], [3.33, 0.616, 7.29], [4.938, 7.411, 8.829], [7.245, 7.351, 10.634], [4.761, 0.127, 6.751], [3.405, 10.206, 16.031], [2.752, 8.778, 13.781], [5.347, 4.935, 7.41], [6.76, 0.624, 13.686], [4.253, 4.158, 8.319], [2.445, 7.783, 11.436], [7.31, 9.97, 6.966], [1.18, 6.317, 9.775], [8.795, 6.992, 10.553], [4.71, 5.647, 6.094], [8.852, 3.864, 9.983], [0.608, 2.029, 7.74], [0.932, 1.259, 5.23], [1.084, 0.809, 10.01], [3.703, 7.352, 7.772], [3.254, 5.199, 10.653], [5.804, 9.42, 7.034], [5.411, 3.812, 10.594], [0.911, 0.745, 18.936], [8.168, 1.87, 6.585], [10.464, 1.574, 9.148], [9.794, 10.191, 6.462], [7.933, 3.341, 11.195], [6.241, 1.369, 11.241], [3.024, 10.439, 11.486], [0.265, 6.257, 5.341], [1.03, 7.616, 7.414], [5.348, 8.243, 5.966], [2.071, 10.156, 6.884], [5.714, 8.797, 8.538], [7.937, 3.423, 6.958], [10.158, 2.923, 10.0], [8.584, 0.428, 7.208], [2.683, 0.978, 10.264], [3.936, 3.908, 9.92], [2.029, 6.235, 11.128], [6.418, 3.913, 6.781], [10.377, 4.962, 6.248], [2.784, 7.264, 5.356], [4.739, 7.442, 10.423], [9.442, 7.543, 11.939], [9.099, 5.392, 10.466], [0.123, 0.891, 14.922], [0.256, 6.779, 8.579], [6.412, 2.958, 11.513], [5.757, 6.973, 12.886], [2.973, 2.084, 6.66], [9.493, 7.594, 9.206], [0.846, 8.879, 5.014], [1.433, 5.582, 12.459], [8.918, 4.305, 6.003], [9.826, 10.051, 15.357], [3.547, 0.306, 23.922], [10.167, 7.303, 22.458], [6.033, 2.054, 22.158], [6.885, 5.312, 19.915], [6.03, 5.553, 22.166], [2.764, 8.572, 18.257], [10.246, 1.76, 19.314], [4.689, 7.699, 20.254], [1.589, 6.388, 15.65], [4.395, 1.985, 17.896], [0.781, 9.052, 22.166], [0.575, 4.854, 18.078], [0.779, 5.554, 22.172], [2.322, 4.998, 16.797], [9.123, 9.14, 14.199], [2.254, 2.054, 23.55], [3.403, 1.632, 16.278], [8.795, 3.802, 23.927], [8.756, 2.059, 21.963], [7.79, 10.448, 19.908], [7.573, 2.195, 18.288], [3.509, 2.061, 21.966], [7.944, 3.66, 20.27], [10.166, 3.804, 22.455], [3.837, 2.139, 19.771], [4.442, 2.018, 14.72], [2.415, 8.547, 15.734], [7.12, 1.777, 20.19], [6.031, 9.053, 22.163], [6.995, 5.962, 15.601], [10.405, 4.194, 20.396], [3.507, 9.052, 21.97], [3.545, 3.803, 23.925], [8.753, 5.553, 21.97], [2.253, 5.552, 23.555], [2.18, 8.903, 20.067], [4.06, 7.424, 16.169], [6.448, 8.991, 19.908], [2.252, 9.052, 23.554], [9.43, 3.572, 18.747], [8.795, 0.306, 23.917], [8.794, 7.304, 23.928], [7.502, 9.052, 23.551], [0.434, 9.709, 19.266], [10.17, 0.304, 22.45], [6.354, 3.802, 23.976], [3.504, 5.553, 21.968], [7.504, 2.054, 23.547], [3.544, 7.303, 23.923], [4.919, 0.304, 22.452], [6.356, 0.306, 23.976], [1.104, 3.802, 23.982], [1.569, 5.218, 19.952], [7.502, 5.552, 23.553], [2.89, 5.911, 18.49], [6.319, 4.628, 16.719], [1.106, 0.305, 23.976], [1.104, 7.306, 23.986], [6.354, 7.304, 23.979], [5.26, 0.496, 20.335], [2.316, 0.6, 19.842], [2.512, 3.519, 19.745], [4.916, 3.803, 22.451], [8.756, 9.05, 21.968], [8.029, 5.023, 18.141], [9.564, 2.812, 16.71], [0.782, 2.055, 22.163], [4.916, 7.301, 22.452], [5.61, 5.634, 18.399], [4.411, 7.312, 18.164], [7.473, 7.248, 20.025], [5.343, 3.513, 20.316], [9.862, 5.776, 13.978], [8.104, 1.762, 16.687], [4.04, 5.218, 13.58], [1.395, 1.127, 17.417], [0.51, 2.043, 16.157], [6.097, 2.13, 14.302], [6.965, 2.742, 15.731], [9.53, 7.675, 18.152], [6.243, 8.662, 15.052], [8.586, 0.089, 16.339], [1.87, 3.13, 15.881], [4.286, 4.549, 16.269], [1.023, 7.26, 20.256], [5.979, 8.659, 18.03], [0.718, 9.631, 12.361], [0.37, 9.006, 16.096], [6.156, 3.361, 13.056], [9.569, 9.254, 12.47]]}, "structure_after_r2SCAN": {"cell_angstrom": [10.5, 10.5, 29.0], "elements": "Si Si O O Si O O Si O Si Si Si O O O O Si Si O O O O Si O O O O O Si O Si O O O O O Si O Si O Si O O O O O O O O O Si O Si Si Si Si O Si O O O O O Si Si O O O O O O Si O Hf O Hf O O O O O O O O O Hf O Hf Hf O O O O O O Hf Hf O Hf Hf O O O O O O Hf Hf O Hf Hf Hf O O Hf O Hf O O Hf O Hf O O Hf Hf O Hf O O O O O O Hf O O O O Hf O Hf O O Ra Al Ra O Al Al O Ra Ra O O O O O O O O Al", "tags": "011000010001101000101101010110100101011010111000000101110001111011010101222121111121211212211212111121122221112122212222222212112221112211221111111111111111111111", "positions_angstrom": [[4.136, 7.156, 6.213], [6.878, 0.02, 12.158], [5.988, 9.17, 12.01], [8.192, 3.64, 8.532], [0.783, 10.255, 5.865], [3.46, 0.611, 8.897], [5.888, 6.121, 8.432], [2.258, 9.176, 12.187], [10.328, 5.417, 7.81], [1.398, 2.364, 6.359], [1.23, 7.497, 5.784], [5.904, 7.61, 11.526], [8.399, 10.225, 11.772], [1.045, 3.868, 5.935], [3.025, 2.597, 10.378], [9.166, 0.664, 8.73], [3.33, 0.616, 7.29], [4.938, 7.411, 8.829], [7.229, 7.249, 10.644], [4.761, 0.127, 6.751], [3.278, 10.097, 16.076], [2.894, 8.734, 13.641], [5.347, 4.935, 7.41], [6.708, 0.475, 13.727], [4.253, 4.158, 8.319], [2.394, 7.835, 11.278], [7.31, 9.97, 6.966], [1.176, 6.242, 9.754], [8.788, 6.944, 10.575], [4.71, 5.647, 6.094], [8.836, 3.823, 9.992], [0.608, 2.029, 7.74], [0.932, 1.259, 5.23], [1.072, 0.774, 9.99], [3.703, 7.352, 7.772], [3.307, 5.207, 10.632], [5.804, 9.42, 7.034], [5.372, 3.674, 10.626], [0.842, 0.685, 18.932], [8.168, 1.87, 6.585], [10.464, 1.568, 9.143], [9.794, 10.191, 6.462], [7.899, 3.205, 11.137], [6.211, 1.208, 11.25], [3.025, 10.471, 11.467], [0.265, 6.257, 5.341], [1.03, 7.616, 7.414], [5.348, 8.243, 5.966], [2.071, 10.156, 6.884], [5.714, 8.797, 8.538], [7.937, 3.423, 6.958], [10.166, 2.913, 10.004], [8.584, 0.428, 7.208], [2.664, 0.986, 10.244], [3.933, 3.891, 9.911], [2.076, 6.248, 11.082], [6.418, 3.913, 6.781], [10.377, 4.962, 6.248], [2.784, 7.264, 5.356], [4.726, 7.432, 10.412], [9.442, 7.511, 11.944], [9.084, 5.332, 10.533], [0.159, 0.91, 14.933], [0.256, 6.779, 8.579], [6.398, 2.797, 11.504], [5.696, 6.757, 12.845], [2.973, 2.084, 6.66], [9.482, 7.55, 9.227], [0.846, 8.879, 5.014], [1.523, 5.618, 12.439], [8.918, 4.305, 6.003], [9.891, 10.04, 15.368], [3.662, 0.2, 23.981], [10.281, 7.198, 22.518], [6.148, 1.948, 22.218], [6.977, 5.461, 19.947], [6.145, 5.447, 22.225], [3.268, 8.632, 18.884], [10.154, 1.667, 19.308], [5.318, 7.23, 20.408], [1.612, 6.333, 15.647], [4.339, 1.853, 17.929], [0.896, 8.946, 22.226], [0.633, 4.794, 18.131], [0.894, 5.448, 22.231], [2.425, 4.997, 16.825], [9.169, 9.118, 14.227], [2.368, 1.949, 23.61], [3.357, 1.521, 16.313], [8.91, 3.697, 23.986], [8.871, 1.953, 22.022], [7.824, 10.484, 20.068], [7.555, 2.196, 18.299], [3.624, 1.955, 22.026], [7.924, 3.684, 20.322], [10.281, 3.698, 22.515], [3.834, 2.001, 19.832], [4.418, 1.963, 14.765], [2.428, 8.428, 15.518], [7.086, 1.812, 20.213], [6.146, 8.947, 22.222], [7.056, 5.804, 15.598], [10.475, 4.064, 20.452], [3.622, 8.946, 22.029], [3.659, 3.697, 23.984], [8.868, 5.447, 22.03], [2.367, 5.446, 23.614], [2.02, 8.925, 20.236], [4.011, 7.429, 16.326], [6.733, 8.856, 19.988], [2.367, 8.946, 23.613], [9.443, 3.545, 18.801], [8.91, 0.2, 23.976], [8.908, 7.198, 23.988], [7.616, 8.946, 23.61], [0.44, 9.605, 19.125], [10.284, 0.198, 22.509], [6.469, 3.696, 24.036], [3.619, 5.447, 22.028], [7.618, 1.949, 23.606], [3.658, 7.197, 23.983], [5.034, 0.198, 22.512], [6.471, 0.2, 24.036], [1.219, 3.696, 24.042], [1.604, 5.151, 19.972], [7.616, 5.446, 23.613], [2.912, 5.939, 18.532], [6.398, 4.511, 16.763], [1.221, 0.199, 24.036], [1.218, 7.2, 24.046], [6.468, 7.198, 24.038], [5.258, 0.424, 20.416], [2.155, 0.598, 19.966], [2.618, 3.505, 19.84], [5.03, 3.697, 22.51], [8.87, 8.944, 22.028], [8.115, 5.008, 18.171], [9.564, 2.794, 16.75], [0.896, 1.95, 22.222], [5.031, 7.196, 22.512], [5.694, 5.527, 18.418], [4.549, 7.263, 18.262], [7.931, 7.228, 19.945], [5.347, 3.294, 20.375], [9.898, 5.62, 13.818], [8.139, 1.694, 16.735], [4.046, 4.85, 13.525], [1.382, 1.133, 17.454], [0.519, 2.061, 16.187], [6.082, 1.985, 14.343], [6.966, 2.603, 15.751], [9.722, 7.407, 17.955], [6.251, 8.438, 15.008], [8.685, 0.044, 16.392], [1.904, 3.128, 15.93], [4.356, 4.53, 16.307], [0.983, 7.184, 20.331], [6.156, 8.545, 18.14], [0.742, 9.605, 12.407], [0.493, 9.002, 16.03], [6.18, 3.169, 13.055], [9.588, 9.206, 12.501]]}, "run_times": ["melt and quench of 2 cells with the learned potential PET-MAD, 64 runs (162 atoms): 1,942 to 4,843 s each on 4 vCPUs (AMD EPYC, Intel Xeon).", "r²SCAN relaxation, 128 runs (162 atoms): 213 to 3,487 s each on 16 vCPUs (AMD EPYC, Intel Xeon).", "HSE06 single point, 4 runs (162 atoms): 489 to 642 s each on 16 vCPUs (AMD EPYC)."]}